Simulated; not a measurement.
{"formula": "Zr4IrCu3", "space_group": "R-3m", "property": "Mössbauer parameters", "of": {"nucleus": "193Ir"}, "method": {"name": "r²SCAN", "program": "dft", "known_error": "These runs use's own PAW data, which differ from the ground state's."}, "notes": ["Spin–orbit coupling is left out, which can move the gradients at and beside Ir. In our tests it moved some heavy elements' by next to nothing, and Bi's in Bi₂Se₃ by over half."], "structure": {"cell": {"a": 4.609, "c": 22.774}, "sites": [["Zr", "6c", 0, 0, 0.1235], ["Zr", "6c", 0, 0, 0.3741], ["Ir", "3a", 0, 0, 0], ["Cu", "3b", 0, 0, 0.5], ["Cu", "6c", 0, 0, 0.2433]], "relaxed_in": "r²SCAN", "starting_structure": "a calculated one from the Alexandria database"}, "values": {"sites": {"Ir": {"isomer_shift_mm_per_s": 2.5, "quadrupole_splitting_mm_per_s": 0.35, "Vzz_1e21_V_per_m2": 2.29, "asymmetry": 0, "Vzz_axis": "along c (towards a neighbouring Zr)"}}}, "ground_state": {"method": "r²SCAN", "program": "dft", "energy_above_hull_meV_per_atom": 45, "magnetic_order": "none"}, "notes_on_the_results": {"notes": ["The parameters are for atoms at rest. Velocities are for the γ ray of 73 keV. The splitting has the sign of eQVzz, for the ground level's tabulated quadrupole moment Q of +751 mb (Stone, IAEA, INDC(NDS)-0833, 2021).", "By Löwdin's projections in the DFT code, Ir's d orbitals hold 7.98 electrons, and dxy + dx²−y² − (dxz + dyz)/2 − dz² is 0.00, with z along the axis of Vzz. These counts move charge from anions to cations, so they compare only between sites with like neighbours, and to about 0.03 electron. A positive imbalance makes Vzz more positive, but uneven p orbitals, which aren't counted, often outweigh it.", "The isomer shift is against Ir metal, from the density at the nucleus by a straight line that is fitted to the measured shifts of 7 sites. So few sites make the known error itself unsure, and five of them are complex ions, which we calculated in salts of our own choice."]}, "run_times": {"this_property": ["r²SCAN single point with electric field gradients (8 atoms, 2,916 k-points): 2.0 min on 4 vCPUs (Intel Xeon).", "r²SCAN single point with electric field gradients on a coarser k-mesh as a check (8 atoms, 1,372 k-points): 31 s on 4 vCPUs (Intel Xeon).", "r²SCAN single point (8 atoms, 784 k-points): 30 s on 4 vCPUs (AMD EPYC).", "Together these used 12 vCPU-minutes."]}}